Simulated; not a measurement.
{"property": "XPS core-level shifts at a defect", "host": "orthorhombic Si₂N₂O", "formula": "Si2N2O", "space_group": "Cmc2_1", "defect": "a vacancy of N", "symbol": "v_N(+3)", "charge": 3, "series": ["Core-level shifts of the host's atoms around native defects in orthorhombic Si₂N₂O"], "method": "Every value is calculated by DFT, and not measured, in the plane-wave PAW program VASP 6.6.1. The cell has 160 sites, on a lattice from r²SCAN in our DFT code, with one mean-value k-point, a cutoff of 410 eV and the PAW files N, O and Si_GW. The start is the lowest state of this charge in an earlier search of many sites, shapes and spins, in r²SCAN and HSE06. Its relaxation is in the meta-GGA r²SCAN, as a closed shell. That state's bonds, charges and core levels are used to choose at most three atoms, within 5.5 Å of the defect. On that structure, r²SCAN, the screened hybrid HSE06 and the GGA PBEsol give each one's binding energy as the difference of two total energies (ΔSCF), without and with a whole core hole. Its electron leaves the cell, the valence electrons relax, and the atoms and the other core electrons are held. The hole has no spin, and there is no spin–orbit coupling. Such an energy holds a constant of the PAW file, so only its shift is given, from a reference in the same supercell. Our own code aligns each cell with the perfect one by its far atoms' core levels, and takes out the potential of a charged defect's images, as Kumagai and Oba's point charges (Phys. Rev. B 89, 195205) in the crystal's calculated static permittivity. Bader charges are from critic2, with the smooth valence density summed in the whole density's basins, so they can differ from all-electron ones. The warm-ups start from neutral atoms' density, which in a charged cell draws a harmless warning from VASP's mixer (BRMIX).", "definitions": "A positive shift is to a higher binding energy. It's that between two peaks of one sample, with one Fermi level, in the limit of few defects. A defect that moves the Fermi level also moves all the peaks together, which isn't counted. A charged defect's own potential is counted, with no screening by free carriers or by a nearby defect of the other sign. The initial-state part is from the Kohn–Sham core level in the ground state, and the screening part is the rest, which is negative where the electrons screen the hole better than at the reference. The final state is the one that an SCF with a closed shell reached, and there are no satellites, widths or intensities. Few atoms lie beside a dilute defect, so a shift doesn't show that its peak could be seen. A small v is a vacancy.", "lab_check": "This method missed its lab check, whose mark was a mean miss of 25%. On 36 shifts of a host's atom with one or two known bonds changed, r²SCAN's mean miss was 0.63 eV, or 56% of the measured shifts' mean size (59% in HSE06 and 52% in PBEsol). Of the 34 that were measured at 0.3 eV or more, it gave 33 the right sign and 1 almost no shift, but it gave the smaller shift of Si–H in silicon the wrong sign. All are lines of O, C, Si, Ge or As, so no metal's line was checked, and none was measured at a lone defect in a bulk crystal. They are of the same bond at a surface, at an interface or in a film, where its strain, screening and charge differ. Our shift was too large in 13 of the 14 where our defect was charged (mostly O–H), and too small in 15 of the 22 where it was neutral. On 6 shifts between two forms of a guest, mostly in heavily doped or implanted samples, r²SCAN's mean miss was 2.55 eV (89%), with every sign right. Most of that miss is from two shifts in SiO₂ between forms of opposite charge, which it made about 2.5 times too large.", "known_error": "In our tests in r²SCAN, a cell about twice as large moved 35 shifts at 16 charged defects by a mean 0.02 eV (1.5% of their mean size) and at most 0.08, and 12 shifts at 6 neutral ones by a mean 0.04 eV (6%) and at most 0.15, at a deep defect in silicon. A cutoff of 600 eV with harder PAW files for the light elements moved 20 shifts by a mean 0.01 eV (0.7%). Like atoms' core levels in the perfect cells differ by up to 0.04 eV, and mostly by under 0.01, so a shift of under 0.1 eV means little. Searching 61 defects again, with three times the random moves, found a lower state at 7 of their 183 stable charges (4%).", "notes": ["In the search for starts, the same atoms had a lower state as another defect, so this one is metastable.", "In our tests on a few gas molecules, the frozen core of this PAW file for Si made Si 2p shifts about 10% larger than all-electron ΔSCF's in PySCF with bonds to F or Cl, and about 20% with bonds to O."], "lines": [{"line": "Si 2p", "atom": "Si3", "which": "the Si whose bonds the defect changes most, or one of several such, which is on or near a site of its own, 2.7 Å from the nearest part of the defect", "neighbours_in_r²SCAN": "2 O at 1.59 to 1.93 Å, 2 N at 1.68 to 1.70 Å and 1 Si at 2.45 Å", "Bader_charge_in_r²SCAN_e": 3.1, "against": "the line of Si in the perfect crystal", "shift_eV": {"r²SCAN": 2.56, "HSE06": 2.62, "PBEsol": 2.48}, "agreement_between_methods": "The three methods agree on the sign. They span 0.14 eV, or 5% of their mean size.", "parts_in_r²SCAN_eV": {"initial_state": 2.56, "screening": 0.0}, "alignment_and_images_included_in_r²SCAN_eV": 1.43, "reference_sites_in_r²SCAN": [{"neighbours": "1 O at 1.63 Å and 3 N at 1.72 to 1.73 Å", "Bader_charge_e": 3.13}]}, {"line": "O 1s", "atom": "O18", "which": "the O whose bonds the defect changes most, or one of several such, which is on or near a site of its own, 4.6 Å from the nearest part of the defect", "neighbours_in_r²SCAN": "3 Si at 1.76 to 1.93 Å", "Bader_charge_in_r²SCAN_e": -1.66, "against": "the line of O in the perfect crystal", "shift_eV": {"r²SCAN": 2.73, "HSE06": 2.78, "PBEsol": 2.67}, "agreement_between_methods": "The three methods agree on the sign. They span 0.11 eV, or 4% of their mean size.", "parts_in_r²SCAN_eV": {"initial_state": 3.15, "screening": -0.42}, "alignment_and_images_included_in_r²SCAN_eV": 1.31, "reference_sites_in_r²SCAN": [{"neighbours": "2 Si at 1.63 Å", "Bader_charge_e": -1.64}]}, {"line": "N 1s", "atom": "N17", "which": "the N whose bonds the defect changes most, or one of several such, which is on or near a site of its own, 4.5 Å from the nearest part of the defect", "neighbours_in_r²SCAN": "4 Si at 1.79 to 2.04 Å", "Bader_charge_in_r²SCAN_e": -2.3, "against": "the line of N in the perfect crystal", "shift_eV": {"r²SCAN": 2.64, "HSE06": 2.68, "PBEsol": 2.58}, "agreement_between_methods": "The three methods agree on the sign. They span 0.10 eV, or 4% of their mean size.", "parts_in_r²SCAN_eV": {"initial_state": 2.96, "screening": -0.32}, "alignment_and_images_included_in_r²SCAN_eV": 1.33, "reference_sites_in_r²SCAN": [{"neighbours": "3 Si at 1.72 to 1.73 Å", "Bader_charge_e": -2.31}]}], "structure_in_r²SCAN": {"shape": "A 3-fold site of N is empty. Of the host's other atoms, these have drawn together: Si–Si from 2.94 to 2.45 Å, Si–N from 3.23 to 2.04 Å and Si–O from 3.34 to 1.93 Å.", "largest_force_eV_per_Å": 0.02, "triplet_above_the_closed_shell_at_this_structure_and_k_point_eV": 3.81, "nearest_and_most_shifted_atoms": {"columns": "atom, x, y and z (Å from the defect's middle), Bader charge (e), and initial-state shift (eV; N 1s, O 1s and Si 2p) from its own site in the perfect crystal, or for one of the defect's own atoms from its reference", "rows": ["Si1 -0.470 0.192 2.142 +3.03 +2.93", "O2 -1.936 0.539 1.733 -1.61 +2.75", "Si3 1.518 1.860 -1.201 +3.10 +2.56", "Si4 -0.519 -2.346 -1.203 +3.07 +2.59", "N5 0.035 -1.347 -2.447 -2.29 +1.90", "O6 2.592 0.896 -0.538 -1.61 +2.27", "N7 -0.047 -1.384 2.457 -2.30 +2.36", "N8 0.543 -2.816 0.037 -2.30 +1.93", "N9 0.616 1.399 2.428 -2.29 +2.47", "O10 -1.969 -2.004 -0.651 -1.62 +2.25", "N11 0.504 1.429 -2.475 -2.30 +1.75", "N12 0.679 2.823 -0.084 -2.28 +2.16", "Si13 -0.408 0.156 -3.160 +3.15 +1.53", "Si14 0.903 -2.625 1.700 +3.14 +1.81", "Si15 0.975 2.925 1.626 +3.13 +1.86", "O16 -1.965 0.448 -2.894 -1.63 +1.34", "N17 0.293 -3.899 -2.257 -2.30 +2.96", "O18 2.390 2.938 -2.537 -1.66 +3.15"]}, "primitive_cell_Å": ["0.0000 0.0000 4.8559", "4.4423 2.7505 0.0000", "-4.4423 2.7505 0.0000"], "supercell_matrix": [[-2, 2, 1], [-2, -2, -1], [0, -2, 1]], "nearest_image_Å": 13.5}, "run_times": ["r²SCAN relaxation in VASP, with core levels and a triplet's single point (159 atoms): 1,113 s on 16 vCPUs (Intel Xeon).", "r²SCAN relaxation of the perfect cell in VASP, with core levels (160 atoms): 292 s on 16 vCPUs (AMD EPYC).", "r²SCAN single point in VASP, and its Bader charges in critic2, 2 runs (159 to 160 atoms): 250 to 393 s each on 16 vCPUs (AMD EPYC).", "r²SCAN single points without a core hole and with each, in VASP, from a semilocal warm-up, 4 runs (159 to 160 atoms): 330 to 1,115 s each on 16 vCPUs (AMD EPYC, Intel Xeon).", "HSE06 single point without a core hole, in VASP, from a semilocal warm-up, 2 runs (159 to 160 atoms): 680 to 838 s each on 16 vCPUs (AMD EPYC, Intel Xeon).", "HSE06 single point with a core hole, in VASP, from a semilocal warm-up, 6 runs (159 to 160 atoms): 560 to 1,064 s each on 16 vCPUs (AMD EPYC, Intel Xeon).", "PBEsol single points without a core hole and with each, in VASP, from a semilocal warm-up, 4 runs (159 to 160 atoms): 149 to 378 s each on 16 vCPUs (AMD EPYC).", "PBEsol single point without a core hole, in VASP, from a semilocal warm-up (160 atoms): 70 s on 16 vCPUs (AMD EPYC)."]}